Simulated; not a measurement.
{"formula": "Ag3Zn2Ga6", "space_group": "R-3m", "property": "electric field gradients and quadrupole couplings", "method": {"name": "r²SCAN", "program": "dft", "known_error": "In our tests on 74 crystals, 83 quadrupole couplings of various elements lay typically 10% from the measured ones, and within 25% four times in five, though small ones can be far off."}, "notes": ["The gradients are for atoms at rest. Vzz is the tensor's principal value of largest size. A coupling is the size of eQVzz/h, for the isotope's tabulated quadrupole moment Q (Stone, IAEA, INDC(NDS)-0833, 2021). A site's number counts its element's sites in the structure's order."], "caution": "Some of these results are doubtful; see the notes after them.", "values": {"sites": {"Ag1": {"Vzz_1e21_V_per_m2": -2.83, "asymmetry": 0.0}, "Ag2": {"Vzz_1e21_V_per_m2": -2.41, "asymmetry": 0.0}, "Zn": {"Vzz_1e21_V_per_m2": -3.78, "asymmetry": 0.0, "isotope": "67Zn", "quadrupole_coupling_size_MHz": 11.1, "highest_NQR_line_MHz": 3.34}, "Ga1": {"Vzz_1e21_V_per_m2": -5.93, "asymmetry": 0.0, "Vzz_axis": "along c", "isotope": "69Ga", "quadrupole_coupling_size_MHz": 24.5, "highest_NQR_line_MHz": 12.3}, "Ga2": {"Vzz_1e21_V_per_m2": -6.08, "asymmetry": 0.0, "Vzz_axis": "along c", "isotope": "69Ga", "quadrupole_coupling_size_MHz": 25.1, "highest_NQR_line_MHz": 12.6}, "Ga3": {"Vzz_1e21_V_per_m2": -5.48, "asymmetry": 0.0, "Vzz_axis": "along c", "isotope": "69Ga", "quadrupole_coupling_size_MHz": 22.6, "highest_NQR_line_MHz": 11.3}}}, "structure": {"cell": {"a": 3.028, "c": 69.784}, "sites": [["Ag", "3a", 0, 0, 0], ["Ag", "6c", 0, 0, 0.2704], ["Zn", "6c", 0, 0, 0.4564], ["Ga", "6c", 0, 0, 0.0939], ["Ga", "6c", 0, 0, 0.1815], ["Ga", "6c", 0, 0, 0.3648]], "relaxed_in": "r²SCAN", "starting_structure": "a calculated one from the Alexandria database"}, "ground_state": {"method": "r²SCAN", "program": "dft", "energy_above_hull_meV_per_atom": 90, "magnetic_order": "none"}, "notes_on_the_results": {"notes": ["At Ga3, a coarser mesh of k-points changes the gradient by 10%.", "By Löwdin's projections, Ga1's p orbital along the axis of Vzz holds 1.03 electrons, and the two across it 0.69 each on average; Ga2's p orbital along the axis of Vzz holds 0.92 electrons, and the two across it 0.67 each on average; Ga3's p orbital along the axis of Vzz holds 0.93 electrons, and the two across it 0.66 each on average. These counts move charge from anions to cations, so they compare only between sites with like neighbours, and to about 0.03 electron. In our tests such counts followed large changes of a gradient, but not always those of about 10%.", "At Ag1, Ag2 and Zn, a coarser mesh of k-points may change the gradient by up to a quarter, or by 0.04 × 10²¹ V/m² where it is small."]}, "run_times": {"this_property": ["r²SCAN single point with electric field gradients (11 atoms, 1,156 k-points): 16 s on 16 vCPUs (AMD EPYC).", "r²SCAN single point with electric field gradients (11 atoms, 512 k-points): 23 s on 4 vCPUs (AMD EPYC).", "r²SCAN single point (11 atoms, 512 k-points): 31 s on 4 vCPUs (AMD EPYC).", "Together these used 7.9 vCPU-minutes."]}}